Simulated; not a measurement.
{"material": "amorphous SiO₂/largely crystalline HfO₂ with an oxide layer of 50% Mo and 50% Yb", "family": "dipole layers between amorphous silica and largely crystalline hafnia", "design": {"dopant": "Yb", "codopant": "Mo", "share": 50}, "added_cations_1e14_per_cm2": {"Mo": 3.63, "Yb": 3.63}, "method": "Learned potentials made this structure. NEP89 quenched the two films, and PET-MAD relaxed them, and then, with every mass set to 25 u, melted the middle of the stack at 5000 K, held it at 3200 K for 4.5 ps, cooled it to 1400 K in 9 ps and then to 100 K, and relaxed it. r²SCAN in VASP at 420 eV (PAW, Γ point, dipole correction) then relaxed it for up to 12 steps, towards 0.12 eV/Å. Atoms tagged 0 stayed where the potentials put them, and those tagged 2 moved as one body. A threshold shift is the vacuum step of a blank, which is the same stack with a layer of HfO₂, less this stack's. The learned potential is poor for open 4f shells, so it melted Lu in place of Yb, and only the DFT relaxation tells the two apart. There Yb is trivalent, with its 4f electrons held in the core, so their levels are left out of the gap. Our DFT code has no PAW file of Eu, Gd or Yb with 4f in the core, so VASP calculated these cells. The undoped ones are our DFT code's.", "check_against_measurements": "This method missed its check: for six elements, differences between mean shifts were 0.32 V off, where 0.25 was allowed and predicting no change gives 0.44. That supports a large change's direction, and not its size. The other quantities are unchecked. No measured shift was compared for Mo. No measured shift was compared for Yb.", "limits": "There is no silicon channel, gate metal or fixed charge, and the layer was put at the interface by hand. The potentials have no explicit long-range electrostatics. PET-MAD's energies favour large dipoles more than r²SCAN's do, so it probably exaggerates differences between layers. The slab's free faces can set its gap. The melt's height is fixed by an assumed volume for each oxide, which the added thickness mostly repeats.", "note": "This is one small glass. Its step scatters from glass to glass by 0.6 to 1.2 V, depending on the layer, so only the mean of many is a prediction. A state's shares are of its weight inside VASP's PAW spheres, and another division would give other shares.", "zero_of_the_shifts": "The blank only adds HfO₂ to HfO₂, which should shift nothing, yet its vacuum step lies 0.26 ± 0.05 V from that of the stack with no layer, for an unknown cause. So the zero of these shifts is unsure by about that much, and those from the blank were mostly more negative than the measured ones. This layer's mean shift is negative from the blank and positive from the stack with no layer, so the calculation doesn't show which way it moves a threshold.", "threshold_shift_of_all_cells_V": {"mean": -0.118, "standard_error": 0.078, "cells": 128, "mean_from_the_stack_with_no_layer": 0.147}, "r2SCAN": {"vacuum_step_hafnia_less_silica_eV": -1.264, "slab_gap_eV": 2.057, "highest_filled_state_shares": {"O": 0.94, "Si": 0.0, "Hf": 0.06, "Yb": 0.0, "Mo": 0.0}, "lowest_empty_state_shares": {"O": 0.24, "Si": 0.01, "Hf": 0.04, "Yb": 0.01, "Mo": 0.71}, "threshold_shift_V": 0.497, "largest_force_left_eV_per_angstrom": 0.224, "dopants": {"Mo": {"effective_coordination_number": 4.35, "oxygen_bond_angstrom": 1.812, "share_of_its_oxygens_on_Si": 0.11, "share_of_its_oxygens_on_Hf": 0.61}, "Yb": {"effective_coordination_number": 5.13, "oxygen_bond_angstrom": 2.175, "share_of_its_oxygens_on_Si": 0.33, "share_of_its_oxygens_on_Hf": 0.44}}, "Si_O_Si_bridges": 43, "oxygens_on_one_Si": 10, "O_O_bonds": 0}, "structure_from_the_learned_potentials": {"cell_angstrom": [10.5, 10.5, 30.0], "elements": "O Si Si O O Si Si O O Si O O O O O O Si Si O O O O O Si O O O O O Si O O Si Si Si O O O O O Si O Si O O Si O Si O O O O O O Si Si Si O Si O Si O O O O O Si Si Si O O O O O Hf O O O O O Hf O Hf O Hf O O O O Hf O O O O O Hf O Hf Hf O Hf O O Hf Hf O O O O Hf O O Hf O O Hf Hf O Hf Hf O Hf Hf O O O Hf O O O O Hf O Hf O O Hf Hf O O O O O O O O Yb O O O O Yb Yb O O Mo O Mo O Mo O O Yb O O O O O O Mo", "tags": "10001001011011011111001100001111101001110010110010011001110010110010011122221221212122121122222112222121121211221221121211111121211221122211111111111111111111111111111111", "positions_angstrom": [[1.667, 2.594, 10.87], [0.858, 0.258, 6.537], [0.683, 7.931, 6.189], [0.767, 7.976, 7.819], [6.246, 6.77, 15.144], [5.648, 7.048, 6.444], [1.409, 3.101, 6.602], [2.292, 5.812, 14.203], [6.904, 7.275, 5.391], [6.079, 8.002, 14.043], [0.105, 9.379, 12.035], [8.52, 2.298, 8.065], [4.291, 4.404, 15.082], [7.858, 3.172, 13.001], [2.857, 6.079, 7.909], [2.675, 10.135, 12.369], [1.561, 7.25, 13.831], [3.429, 4.685, 13.776], [8.663, 7.796, 11.055], [1.914, 8.885, 10.111], [10.346, 3.455, 6.344], [1.143, 9.414, 5.655], [0.793, 1.382, 13.074], [9.345, 9.241, 11.01], [4.306, 6.373, 5.788], [8.108, 4.556, 6.843], [7.948, 8.412, 7.476], [8.141, 2.042, 5.591], [8.239, 10.369, 11.294], [7.737, 2.655, 9.43], [6.39, 6.275, 11.048], [1.563, 5.095, 9.932], [4.916, 6.43, 11.685], [8.178, 8.204, 5.855], [6.748, 0.059, 10.658], [1.36, 10.481, 8.06], [1.685, 6.778, 5.661], [2.464, 3.42, 13.326], [6.467, 9.44, 9.489], [1.968, 7.583, 12.321], [8.206, 0.493, 6.145], [6.148, 6.028, 7.592], [8.941, 3.792, 11.953], [6.993, 0.261, 7.24], [0.018, 6.772, 13.999], [1.712, 9.08, 11.716], [1.627, 2.932, 8.189], [8.802, 3.104, 6.668], [9.938, 9.482, 9.527], [5.395, 8.51, 7.173], [6.852, 3.969, 9.094], [8.88, 2.982, 10.569], [3.919, 6.612, 10.395], [9.749, 0.4, 6.659], [2.838, 5.842, 6.315], [2.067, 3.539, 9.618], [7.974, 6.401, 10.746], [4.334, 5.137, 12.509], [6.639, 9.308, 7.908], [1.596, 1.596, 5.969], [1.276, 2.751, 12.43], [2.412, 4.269, 6.029], [5.407, 9.302, 14.715], [6.756, 1.515, 9.945], [9.667, 7.594, 5.666], [8.064, 9.692, 5.15], [3.076, 5.619, 9.442], [0.899, 9.18, 8.91], [7.376, 5.182, 8.16], [8.283, 6.054, 9.184], [10.452, 3.766, 12.652], [3.637, 4.045, 9.49], [4.533, 6.599, 23.038], [4.203, 8.349, 24.849], [3.054, 10.099, 24.423], [7.012, 4.849, 24.803], [8.308, 0.976, 14.43], [9.456, 8.352, 24.846], [7.054, 10.102, 22.844], [3.108, 2.247, 17.493], [0.39, 1.349, 23.317], [6.957, 3.636, 15.508], [5.647, 4.848, 23.325], [5.924, 4.956, 21.229], [3.057, 3.099, 24.421], [1.759, 4.854, 24.799], [1.479, 4.422, 16.494], [7.06, 6.593, 22.842], [0.824, 1.67, 18.908], [7.799, 0.014, 20.858], [4.53, 3.099, 23.03], [4.529, 10.102, 23.039], [9.781, 6.603, 23.034], [1.758, 1.349, 24.789], [9.455, 4.854, 24.85], [1.274, 0.107, 20.119], [9.696, 10.192, 20.169], [8.31, 6.6, 24.426], [5.645, 1.351, 23.328], [9.453, 1.345, 24.845], [8.308, 3.1, 24.432], [8.144, 8.387, 20.969], [1.805, 3.103, 22.837], [10.153, 3.037, 20.224], [7.088, 6.597, 20.654], [7.06, 3.1, 22.845], [8.47, 1.985, 20.535], [9.781, 3.103, 23.041], [1.207, 0.537, 16.202], [10.302, 0.766, 14.643], [9.775, 10.099, 23.028], [7.014, 8.349, 24.795], [5.563, 5.371, 16.318], [1.805, 10.096, 22.836], [1.809, 6.599, 22.837], [6.776, 3.181, 20.713], [1.436, 6.355, 20.741], [4.199, 1.354, 24.849], [4.11, 8.22, 19.019], [3.057, 6.598, 24.424], [5.563, 7.787, 20.364], [1.002, 2.549, 17.112], [8.718, 5.214, 18.044], [6.831, 4.91, 17.776], [0.425, 4.693, 21.192], [0.29, 6.469, 19.047], [0.396, 4.853, 23.322], [0.551, 8.146, 21.085], [1.762, 8.351, 24.794], [5.253, 3.094, 19.28], [8.302, 4.545, 20.125], [8.308, 10.099, 24.425], [7.011, 1.354, 24.804], [9.694, 8.253, 19.55], [2.965, 6.692, 19.625], [4.201, 4.845, 24.844], [0.394, 8.353, 23.318], [5.643, 8.35, 23.325], [7.242, 10.44, 18.883], [2.949, 9.503, 19.844], [3.069, 1.566, 20.308], [10.283, 2.617, 15.482], [10.001, 3.607, 18.233], [0.525, 1.55, 21.304], [9.081, 5.583, 16.084], [8.19, 6.997, 18.905], [0.128, 4.755, 14.896], [6.536, 1.114, 16.292], [5.642, 10.457, 11.755], [2.694, 8.444, 17.325], [5.081, 9.411, 17.614], [2.137, 6.099, 17.631], [8.852, 7.613, 15.113], [2.436, 4.208, 19.275], [0.494, 9.385, 18.296], [7.033, 2.282, 14.446], [0.447, 7.392, 16.614], [3.497, 2.778, 19.148], [2.025, 8.464, 14.8], [1.19, 9.018, 16.544], [5.423, 1.893, 13.906], [4.277, 6.347, 17.416], [4.437, 0.003, 13.327], [8.672, 5.346, 11.759], [5.02, 7.615, 12.799], [10.099, 9.376, 15.298], [6.14, 1.284, 21.22], [7.594, 8.185, 13.578], [7.759, 8.924, 16.6], [6.645, 10.117, 17.212]]}, "structure_after_r2SCAN": {"cell_angstrom": [10.5, 10.5, 30.0], "elements": "O Si Si O O Si Si O O Si O O O O O O Si Si O O O O O Si O O O O O Si O O Si Si Si O O O O O Si O Si O O Si O Si O O O O O O Si Si Si O Si O Si O O O O O Si Si Si O O O O O Hf O O O O O Hf O Hf O Hf O O O O Hf O O O O O Hf O Hf Hf O Hf O O Hf Hf O O O O Hf O O Hf O O Hf Hf O Hf Hf O Hf Hf O O O Hf O O O O Hf O Hf O O Hf Hf O O O O O O O O Yb O O O O Yb Yb O O Mo O Mo O Mo O O Yb O O O O O O Mo", "tags": "10001001011011011111001100001111101001110010110010011001110010110010011122221221212122121122222112222121121211221221121211111121211221122211111111111111111111111111111111", "positions_angstrom": [[1.59, 2.542, 10.814], [0.858, 0.258, 6.537], [0.683, 7.931, 6.189], [0.767, 7.976, 7.819], [6.003, 6.466, 15.184], [5.648, 7.048, 6.444], [1.409, 3.101, 6.602], [2.33, 5.676, 14.226], [6.904, 7.275, 5.391], [6.03, 7.734, 14.158], [0.071, 9.306, 12.058], [8.52, 2.298, 8.065], [4.249, 4.072, 15.015], [7.824, 3.051, 13.052], [2.857, 6.079, 7.909], [2.647, 9.972, 12.426], [1.529, 7.058, 13.825], [3.412, 4.532, 13.743], [8.65, 7.75, 11.08], [1.887, 8.843, 10.125], [10.346, 3.455, 6.344], [1.143, 9.414, 5.655], [0.743, 1.282, 13.025], [9.324, 9.195, 11.008], [4.306, 6.373, 5.788], [8.108, 4.556, 6.843], [7.948, 8.412, 7.476], [8.141, 2.042, 5.591], [8.218, 10.324, 11.299], [7.706, 2.631, 9.42], [6.335, 6.314, 11.066], [1.528, 5.085, 9.925], [4.863, 6.408, 11.714], [8.178, 8.204, 5.855], [6.73, 0.027, 10.653], [1.36, 10.481, 8.06], [1.685, 6.778, 5.661], [2.42, 3.333, 13.215], [6.477, 9.411, 9.486], [1.878, 7.433, 12.299], [8.206, 0.493, 6.145], [6.148, 6.028, 7.592], [8.858, 3.702, 11.976], [6.993, 0.261, 7.24], [0.002, 6.535, 13.999], [1.665, 8.955, 11.735], [1.627, 2.932, 8.189], [8.802, 3.104, 6.668], [9.934, 9.465, 9.537], [5.395, 8.51, 7.173], [6.852, 3.969, 9.094], [8.829, 2.917, 10.58], [3.861, 6.603, 10.431], [9.749, 0.4, 6.659], [2.838, 5.842, 6.315], [2.042, 3.529, 9.618], [7.93, 6.367, 10.782], [4.346, 5.085, 12.528], [6.639, 9.308, 7.908], [1.596, 1.596, 5.969], [1.212, 2.652, 12.378], [2.412, 4.269, 6.029], [5.518, 9.093, 14.885], [6.725, 1.486, 9.939], [9.667, 7.594, 5.666], [8.064, 9.692, 5.15], [3.041, 5.616, 9.449], [0.899, 9.18, 8.91], [7.376, 5.182, 8.16], [8.263, 6.037, 9.215], [10.387, 3.662, 12.637], [3.612, 4.046, 9.516], [4.326, 6.479, 22.93], [3.996, 8.229, 24.741], [2.847, 9.979, 24.315], [6.804, 4.729, 24.694], [8.286, 0.769, 14.391], [9.249, 8.232, 24.738], [6.847, 9.983, 22.735], [2.967, 1.966, 17.448], [0.183, 1.23, 23.208], [6.876, 3.336, 15.564], [5.44, 4.729, 23.216], [5.773, 4.824, 21.128], [2.85, 2.979, 24.312], [1.552, 4.735, 24.691], [1.376, 4.196, 16.423], [6.853, 6.473, 22.733], [0.627, 1.438, 18.844], [7.589, -0.119, 20.728], [4.323, 2.979, 22.922], [4.322, 9.982, 22.93], [9.574, 6.483, 22.925], [1.551, 1.23, 24.681], [9.248, 4.735, 24.741], [1.073, -0.088, 20.099], [9.472, 10.056, 20.022], [8.103, 6.48, 24.318], [5.438, 1.232, 23.22], [9.246, 1.225, 24.736], [8.102, 2.98, 24.323], [7.962, 8.256, 20.88], [1.598, 2.983, 22.728], [9.981, 2.883, 20.159], [6.907, 6.473, 20.586], [6.853, 2.98, 22.737], [8.276, 1.829, 20.412], [9.574, 2.984, 22.933], [1.14, 0.324, 16.157], [10.278, 0.573, 14.574], [9.568, 9.98, 22.92], [6.807, 8.229, 24.687], [5.426, 5.025, 16.34], [1.598, 9.977, 22.728], [1.602, 6.479, 22.728], [6.615, 3.046, 20.614], [1.197, 6.254, 20.663], [3.992, 1.234, 24.74], [3.906, 8.031, 19.013], [2.85, 6.478, 24.316], [5.369, 7.653, 20.362], [0.884, 2.353, 17.102], [8.601, 5.045, 18.035], [6.732, 4.648, 17.789], [0.249, 4.57, 21.106], [0.056, 6.316, 18.99], [0.189, 4.734, 23.214], [0.334, 8.059, 20.987], [1.555, 8.232, 24.685], [5.031, 2.947, 19.241], [8.185, 4.377, 20.083], [8.101, 9.979, 24.317], [6.804, 1.234, 24.696], [9.47, 8.124, 19.444], [2.765, 6.482, 19.584], [3.994, 4.725, 24.735], [0.187, 8.233, 23.21], [5.436, 8.231, 23.216], [7.015, 10.219, 18.762], [2.747, 9.298, 19.811], [2.861, 1.347, 20.281], [10.199, 2.389, 15.454], [9.888, 3.451, 18.186], [0.306, 1.389, 21.217], [8.978, 5.358, 16.064], [7.987, 6.829, 18.842], [0.013, 4.52, 14.877], [6.419, 0.822, 16.192], [5.616, 10.367, 11.74], [2.563, 8.149, 17.315], [4.94, 9.069, 17.566], [1.977, 5.868, 17.594], [8.88, 7.396, 15.148], [2.164, 3.939, 19.136], [0.384, 9.196, 18.248], [6.97, 2.036, 14.429], [0.303, 7.206, 16.565], [3.297, 2.548, 19.101], [1.969, 8.283, 14.791], [1.092, 8.837, 16.52], [5.385, 1.618, 13.834], [4.097, 5.947, 17.391], [4.462, -0.357, 13.34], [8.557, 5.255, 11.784], [4.926, 7.6, 12.868], [10.041, 9.195, 15.228], [5.956, 1.166, 21.116], [7.528, 7.805, 13.635], [7.734, 8.644, 16.62], [6.482, 9.793, 17.076]]}, "run_times": ["melt and quench of 2 cells with the learned potential PET-MAD, 64 runs (170 atoms): 2,215 to 4,688 s each on 4 vCPUs (AMD EPYC, Intel Xeon).", "r²SCAN relaxation in VASP, 128 runs (170 atoms): 1,305 to 7,396 s each on 16 vCPUs (AMD EPYC, Intel Xeon).", "HSE06 single point in VASP, 4 runs (170 atoms): 1,923 to 3,424 s each on 16 vCPUs (AMD EPYC, Intel Xeon)."]}